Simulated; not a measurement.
{"formula": "BaLaAgTe2S", "space_group": "Cmcm", "property": "phonon spectrum", "method": {"name": "harmonic phonons by finite displacements in r²SCAN+rVV10", "program": "The DFT code for the forces and phonopy 4.13 for the interpolation, with our own scripts for the force constants and sums", "known_error": "In our tests of r²SCAN on insulators without moments, the highest optical frequency at Γ, without any longitudinal shift, was typically 1.3% from the measured one (91 crystals) and the entropy at 298 K 1.2% (62), with nine in ten within about 6 and 4%, but one soft polar mode was 30% too low."}, "notes": ["The force constants are from frozen waves at 6 distinct wavevectors, on a superlattice that is at least 9 Å across.", "The LO–TO splitting is from Born charges and ε∞ found by perturbation theory with r²SCAN.", "On a superlattice under 10 Å across the displacements may be off by 5% or more, since it has few of the long waves on which they rest.", "The sums over the modes are given whether or not the crystal survives to each temperature, and leave out anharmonicity and thermal expansion.", "An instability between the calculated wavevectors could be missed, as could a weak one to a uniform strain.", "The Debye temperature is that of a Debye spectrum with the same mean frequency, and can lie far from the usual one, which rests on the sound waves.", "The dispersion's lines are in the reciprocal axes of the conventional cell, and run from Γ up to the wave that doubles the primitive cell. A point with * is interpolated, which is least sure for the lowest branches, and can make a real mode imaginary. At ζ = 0 the longitudinal modes have their shift for that direction. On a superlattice under 10 Å across, a low mode with * can be off by half or more, as one was in our test of HfVGe.", "Wavevectors q are in the reciprocal axes of the conventional cell. After ≡ comes the shortest equivalent one.", "The values leave out spin–orbit coupling.", "The remaining notes are on the crystal's structure and ground state.", "r²SCAN+rVV10 puts Cu's and Ag's filled d levels too high, so such a compound's gap is typically 0.6 to 1.1 eV too narrow, and can close.", "With spin–orbit coupling a gap in r²SCAN+rVV10 is usually too narrow, so it needn't be nearer the real one than the gap without."], "values": {"has_imaginary_modes": false, "highest_frequency_cm-1": 246, "optical_frequencies_at_gamma_cm-1": [50, 51, 53, 57, 60, 62, 66, 70, 76, 77, 80, 82, 87, 88, 92, 98, 104, 111, 113, 114, 118, 119, 138, 140, 141, 144, 148, 194, 195, 197, 197, 198, 246], "frequencies_at_zone_boundary_cm-1": {"q = (0, 0, 1/2)": [30, 30, 31, 31, 50, 50, 57, 57, 63, 63, 70, 70, 81, 81, 88, 88, 95, 95, 98, 98, 109, 109, 116, 116, 135, 135, 140, 140, 146, 146, 196, 196, 196, 196, 243, 243], "q = (1, 0, 0) ≡ (0, 1, 0)": [39, 40, 46, 48, 48, 49, 50, 54, 54, 58, 63, 74, 74, 82, 82, 87, 89, 92, 96, 109, 115, 117, 118, 118, 121, 130, 136, 142, 152, 153, 195, 195, 198, 202, 214, 240], "q = (1, 0, 1/2) ≡ (0, 1, 1/2)": [40, 40, 46, 46, 50, 50, 51, 51, 62, 62, 69, 69, 79, 79, 83, 83, 93, 93, 101, 101, 113, 113, 116, 116, 126, 126, 136, 136, 153, 153, 196, 196, 202, 202, 230, 230], "q = (1/2, 1/2, 0)": [51, 54, 57, 58, 60, 60, 64, 66, 72, 72, 73, 74, 77, 77, 82, 91, 94, 96, 106, 107, 111, 118, 121, 121, 122, 132, 133, 134, 150, 151, 192, 193, 196, 219, 228, 234], "q = (1/2, 1/2, 1/2)": [53, 53, 57, 57, 63, 63, 63, 63, 71, 71, 75, 75, 79, 79, 87, 87, 97, 97, 107, 107, 110, 110, 120, 120, 127, 127, 134, 134, 151, 151, 192, 192, 218, 218, 223, 223]}, "dispersion_cm-1": {"(ζ, 0, 0)": {"ζ = 0": [0, 0, 0, 50, 51, 53, 57, 60, 62, 66, 70, 77, 78, 80, 82, 87, 89, 92, 98, 104, 111, 113, 114, 119, 138, 140, 141, 141, 144, 148, 194, 195, 197, 197, 224, 246], "ζ = 1/2*": [52, 55, 55, 59, 60, 61, 65, 66, 71, 73, 74, 75, 76, 79, 80, 86, 94, 102, 104, 106, 111, 120, 121, 121, 121, 132, 133, 134, 150, 151, 192, 193, 196, 219, 228, 234], "ζ = 1": [39, 40, 46, 48, 48, 49, 50, 54, 54, 58, 63, 74, 74, 82, 82, 87, 89, 92, 96, 109, 115, 117, 118, 118, 121, 130, 136, 142, 152, 153, 195, 195, 198, 202, 214, 240]}, "(0, ζ, 0)": {"ζ = 0": [0, 0, 0, 50, 51, 53, 57, 60, 62, 66, 70, 76, 77, 80, 82, 87, 92, 98, 100, 104, 113, 113, 114, 118, 119, 138, 140, 142, 144, 158, 194, 195, 197, 198, 217, 246], "ζ = 1/2*": [23, 25, 35, 48, 51, 52, 53, 55, 61, 63, 63, 73, 75, 79, 83, 90, 92, 97, 98, 105, 112, 115, 117, 118, 120, 133, 136, 144, 150, 154, 194, 195, 198, 200, 216, 243], "ζ = 1": [39, 40, 46, 48, 48, 49, 50, 54, 54, 58, 63, 74, 74, 82, 82, 87, 89, 92, 96, 109, 115, 117, 118, 118, 121, 130, 136, 142, 152, 153, 195, 195, 198, 202, 214, 240]}, "(0, 0, ζ)": {"ζ = 0": [0, 0, 0, 50, 52, 53, 57, 60, 62, 66, 70, 76, 77, 80, 82, 89, 91, 92, 98, 104, 111, 113, 114, 118, 133, 138, 140, 141, 144, 148, 195, 197, 197, 198, 238, 246], "ζ = 1/4*": [15, 16, 28, 42, 45, 56, 57, 62, 64, 65, 66, 74, 78, 83, 86, 88, 91, 93, 97, 103, 110, 112, 115, 117, 134, 137, 140, 141, 145, 148, 196, 197, 197, 197, 239, 245], "ζ = 1/2": [30, 30, 31, 31, 50, 50, 57, 57, 63, 63, 70, 70, 81, 81, 88, 88, 95, 95, 98, 98, 109, 109, 116, 116, 135, 135, 140, 140, 146, 146, 196, 196, 196, 196, 243, 243]}}, "density_of_states": {"bin_width_cm-1": 20, "percent_of_modes": [0, 2, 14, 20, 15, 12, 13, 6, 0, 7, 5, 5, 1]}, "mean_frequency_cm-1": 110, "mean_frequency_by_element_cm-1": {"Ag": 81, "Ba": 79, "La": 106, "Te": 98, "S": 201}, "debye_temperature_of_the_mean_frequency_K": 212, "widest_gap_cm-1": 35, "branch_groups": [{"branches": 30, "range_cm-1": [0, 157], "kinetic_energy_percent": {"Te": 40, "Ba": 20, "Ag": 20, "La": 19}}, {"branches": 6, "range_cm-1": [192, 246], "kinetic_energy_percent": {"S": 93}}], "zero_point_energy_meV_per_atom": 20.5, "vibrational_free_energy_meV_per_atom": {"50 K": 19, "100 K": 12, "200 K": -16, "298 K": -56, "600 K": -224, "1000 K": -505}, "vibrational_entropy_J_per_K_mol_atoms": {"50 K": 7.7, "100 K": 19.1, "200 K": 34.4, "298 K": 43.9, "600 K": 61.1, "1000 K": 73.8}, "isochoric_heat_capacity_J_per_K_mol_atoms": {"50 K": 12.7, "100 K": 19.9, "200 K": 23.4, "298 K": 24.2, "600 K": 24.8, "1000 K": 24.9}, "isochoric_specific_heat_at_298_K_J_per_g_K": 0.217, "mean_on_site_force_constant_N_per_m": {"Ag": 50, "Ba": 55, "La": 105, "Te": 80, "S": 79}, "rms_displacement_along_one_axis_at_298_K_Å": {"Ag": 0.128, "Ba": 0.107, "La": 0.092, "Te": 0.1, "S": 0.099}, "rms_displacement_along_one_axis_at_0_K_Å": {"Ag": 0.048, "Ba": 0.041, "La": 0.037, "Te": 0.04, "S": 0.054}, "rms_displacement_by_axis_at_298_K_Å": {"Ag": {"a": 0.141, "b": 0.127, "c": 0.114}, "Ba": {"a": 0.102, "b": 0.108, "c": 0.111}, "La": {"a": 0.085, "b": 0.1, "c": 0.09}, "Te": {"a": 0.101, "b": 0.097, "c": 0.102}, "S": {"a": 0.097, "b": 0.108, "c": 0.092}}}, "structure": {"cell": {"a": 4.518, "b": 14.862, "c": 11.006}, "sites": [["Ag", "4c", 0, 0.4775, 0.25], ["Ba", "4c", 0, 0.7263, 0.25], ["La", "4a", 0, 0, 0], ["Te", "8f", 0, 0.3527, 0.0604], ["S", "4c", 0, 0.07, 0.25]], "relaxed_in": "r²SCAN+rVV10", "starting_structure": "a calculated one from the Open Quantum Materials Database"}, "ground_state": {"method": "r²SCAN+rVV10", "program": "dft", "energy_above_hull_meV_per_atom": 20, "magnetic_order": "none"}, "notes_on_the_results": {"notes": ["The optical frequencies at Γ are without the shift of the longitudinal modes, which takes none above the highest.", "The zone's boundary is listed only where a wave doubles the cell. The softest mode there has 40% of its kinetic energy on Te, 20% on La, 20% on Ba and 16% on Ag, and moves the atoms mostly along a."]}, "run_times": {"this_property": ["r²SCAN+rVV10 single point (12 atoms, 96 k-points): 29 s on 4 vCPUs (AMD EPYC).", "r²SCAN+rVV10 single point, 55 runs: from 17 s (12 atoms, 96 k-points) to 58 s (24 atoms, 48 k-points) on 16 vCPUs, summing to 35 min.", "r²SCAN DFPT permittivity and Born charges with their ground state (12 atoms, 40 k-points, further k-points of its own for the field's response): 48 s on 16 vCPUs (AMD EPYC).", "phonopy, phonon spectrum and thermal properties from given force constants (12 atoms): 2 s on 4 vCPUs (AMD EPYC).", "phonopy, phonon density of states from given force constants (12 atoms): 2 s on 4 vCPUs (AMD EPYC).", "phonopy, phonon dispersion from given force constants (12 atoms): 1 s on 4 vCPUs (AMD EPYC).", "Together these used 9.6 vCPU-hours."]}}